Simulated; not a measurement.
{"formula": "Ti3TaAl2C2", "space_group": "P3m1", "property": "plasma frequency and Fermi velocity", "method": {"name": "r²SCAN", "program": "The DFT code and BoltzTraP2 26.3.1", "known_error": "In our tests on 28 metals, its plasma frequencies missed the measured ones by 13% in the median and were mostly too high, most of all in the magnets Fe and FeSn, at 1.7 and 2.6 times the measured."}, "notes": ["BoltzTraP2 interpolated the bands from 181 irreducible k-points. The sums over the Fermi surface are at 300 K, without spin–orbit coupling. The plasma frequency is Drude's, unscreened. All electrons are taken to have one mean free path λ, which isn't calculated. Correlations that make electrons heavier are left out."], "structure": {"cell": {"a": 3.052, "c": 13.804}, "sites": [["Ti", "1a", 0, 0, 0], ["Ti", "1a", 0, 0, 0.33], ["Ti", "1b", "1/3", "2/3", 0.4972], ["Ta", "1b", "1/3", "2/3", 0.8245], ["Al", "1a", 0, 0, 0.6605], ["Al", "1b", "1/3", "2/3", 0.1651], ["C", "1c", "2/3", "1/3", 0.4131], ["C", "1c", "2/3", "1/3", 0.9174]], "relaxed_in": "r²SCAN", "starting_structure": "a calculated one, made by putting other elements into a structure from the Materials Project or the Crystallography Open Database and relaxing it with the learned potential PET-OMat"}, "values": {"plasma_frequency_eV": 3.21, "rms_fermi_velocity_1e5_m_per_s": 4.07, "resistivity_times_mean_free_path_1e-16_ohm_m2": 21.1, "lowest_plasma_frequency_eV": 2.17, "highest_plasma_frequency_eV": 3.62, "resistivity_times_mean_free_path_along_best_axis_1e-16_ohm_m2": 17.0, "resistivity_times_mean_free_path_along_worst_axis_1e-16_ohm_m2": 40.6}, "ground_state": {"method": "r²SCAN", "program": "dft", "energy_above_hull_meV_per_atom": 2, "magnetic_order": "none"}, "notes_on_the_results": {"notes": ["The plasma frequency is 3.62 eV in the ab plane and 2.17 along c, with a root mean square of 3.21. On their own k-mesh, these sums have 0.33 states per eV and atom at the Fermi level.", "The resistivity times λ is 17.0 × 10⁻¹⁶ Ω m² in the ab plane and 40.6 along c, with a harmonic mean of 21.1."]}, "run_times": {"this_property": ["r²SCAN single point with band energies, 2 runs (8 atoms, 441 k-points): 22 s (bands at 100 k-points) and 27 s (bands at 181 k-points) on 4 vCPUs (AMD EPYC).", "r²SCAN single point with band energies (8 atoms, 441 k-points, bands at 320 k-points): 18 s on 16 vCPUs (AMD EPYC).", "BoltzTraP2, band interpolation and Boltzmann transport, 2 runs (8 atoms, 6 bands): 4 s (100 irreducible k-points) and 5 s (181 irreducible k-points) on 4 vCPUs (AMD EPYC).", "Together these used 8.7 vCPU-minutes."]}}